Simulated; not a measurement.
{"fragment": "CH3CNHCH2", "formula": "C3H6N", "face": "Ir(111)", "about": "Part of a network of reactions for the thermal atomic layer deposition of Ir on itself. The slab was cut from the crystal at rev-vdW-DF2's lattice (a = 3.859 Å), and is 11.1 Å thick, with its lowest 67% of atoms held. In rev-vdW-DF2's tests of this slab with Cl, CO and an adatom, a finer k-mesh than the energies' moved an energy of adsorption by up to 0.02 eV (1.0%), a wider cell (where the site was the same) by 0.05 eV (2.3%), and more held layers by 0.06 eV (2.9%), where the percentages are of those energies' mean size.", "method": "Plane-wave PAW DFT. rev-vdW-DF2 made the structures and vibrations, from starts that learned potentials proposed, and r²SCAN+rVV10, optB88-vdW and RPBE are single points on those structures. optB88-vdW is close kin to rev-vdW-DF2, so their agreement shows little, and RPBE has no dispersion, so it binds large fragments too weakly. A star marks what is adsorbed. Each fragment is alone in its cell on a clean face, where a film that grows is crowded and rough. Energies are electronic, with no zero-point energy unless they say so. The slab is Ir96, with its lowest 64 atoms held, in a cell of 1.03 nm² by 27.5 Å, with a dipole correction. Its k-mesh is 2×2 shifted for structures and 3×3 shifted for energies, which are extrapolated from a Gaussian smearing of 0.2 eV. Each energy had a search for lower electronic states. rev-vdW-DF2's also tested for a magnet, and the other methods have spin only where it found one. Free molecules and solids were relaxed in rev-vdW-DF2 too, in cells and meshes of their own, and each method has one cutoff for them and the slab. Atoms count as bonded within 1.22 times the sum of their covalent radii plus 0.1 Å, and hollows of different stacking aren't told apart. Wavenumbers are with the slab held still, so by the reduced mass the stretch of a bond to one of its atoms is too low, by up to about half where that atom is much the lighter.", "search": "The learned potential PET-MAD relaxed 112 starts, which were made by docking it at random sites. It then tried 64 changes to the lowest. Another learned potential relaxed 144 more starts. DFT relaxed 2 of the proposed structures.", "known_errors": ["Against 9 binding energies of H, O and small molecules on Ru, Rh and Ir, derived from measurements, the mean absolute error was 0.33 eV (29% of the mean size) in rev-vdW-DF2, 0.49 (43%) in r²SCAN+rVV10, 0.33 (29%) in optB88-vdW and 0.29 (25%) in RPBE. In rev-vdW-DF2, all of them were too strong. RPBE's error is mostly that of NH₃ and two alkanes, which it binds too weakly or not at all. In rev-vdW-DF2, 7 differences between them of over 0.2 eV (0.61 on average) were 25% off, and 100% had the right sign. So rev-vdW-DF2 missed our pass mark (0.2 eV and 25%, with differences under 50% off and 85% right in sign). Trends between faces are barely tested. No measured case had a halogen, a precursor or a large ligand, or was on Mo or a compound.", "A random 75 early fragments were searched again, about three times as hard and from another seed. In rev-vdW-DF2 that found a state over 0.1 eV lower (3% of a mean formation energy) in 6 of them, by at most 0.8 eV. The larger ones among them had had about 50 to 65 starts on PET-MAD, where later ones have 112."], "formation_energy_eV": {"reaction": "3 CH4(g) + NH3(g) → CH3CNHCH2* + 4.5 H2(g)", "rev-vdW-DF2": 1.67, "r²SCAN+rVV10": 1.82, "optB88-vdW": 1.67, "RPBE": 3.17, "range": "1.50 eV, 72% of their mean size (0.15 eV without RPBE)", "signs": "agree"}, "in_rev-vdW-DF2": {"bonded": "C to 1 Ir (×2)", "bonds_to_the_slab_Å": {"C1–Ir(s)": [2.1], "C6–Ir(s)": [1.98]}, "own_bonds_Å": {"C1–N4": 1.46, "N4–C6": 1.32, "C6–C7": 1.5}, "bader_charge_e": 0.06, "bader_charges_e": {"C1": 0.18, "N4": -1.13, "C6": 0.48, "C7": 0.01}, "work_function_eV": {"clean": 5.75, "with_it": 4.39}, "d_band_centre_of_the_bonded_atoms_when_clean_eV": -2.13, "largest_move_of_a_slab_atom_Å": 0.18, "wavenumbers_cm-1": "62 107 138 143 211 284 426 440 555 628 651 690 926 990 1027 1083 1162 1170 1342 1355 1392 1394 1434 1546 2913 2919 2959 2992 2998 3356", "poses_and_their_eV_above_it_on_the_structures_mesh": [["C to 1 Ir (×2)", 0.0], ["C to 1 Ir; N to 1 Ir; C to 2 Ir", 0.11]], "structure_Å": "C1 0.00 0.00 2.20; H2 1.04 0.01 2.58; H3 -0.49 -0.91 2.59; N4 -0.69 1.15 2.78; H5 -0.71 1.18 3.80; C6 -1.27 2.15 2.15; C7 -1.89 3.19 3.05; H8 -2.97 3.25 2.85; H9 -1.73 2.96 4.12; H10 -1.47 4.18 2.82; Ir(s) 0.03 -0.07 0.11; Ir(s) -1.35 2.30 0.18"}, "run_times": ["a search for a fragment's poses with the learned potential PET-MAD (106 atoms): 671 s on 16 vCPUs (AMD EPYC).", "relaxations with a learned potential, and not DFT (106 atoms): 23 s on one shared H100.", "rev-vdW-DF2 relaxation of a slab, 3 runs (96 to 106 atoms): 58 to 228 s each on 16 vCPUs (AMD EPYC, Intel Xeon).", "rev-vdW-DF2 single point on a slab, with a search for lower electronic states, 3 runs (96 to 106 atoms): 30 to 459 s each on 16 vCPUs (AMD EPYC).", "r²SCAN+rVV10 single point on a slab, with a search for lower electronic states, 2 runs (96 to 106 atoms): 206 to 361 s each on 16 vCPUs (AMD EPYC, Intel Xeon).", "optB88-vdW single point on a slab, with a search for lower electronic states, 2 runs (96 to 106 atoms): 52 to 79 s each on 16 vCPUs (AMD EPYC).", "RPBE single point on a slab, with a search for lower electronic states, 2 runs (96 to 106 atoms): 39 to 55 s each on 16 vCPUs (AMD EPYC).", "rev-vdW-DF2 force constants of an adsorbate by finite differences in the DFT code, 2 runs (106 atoms): 1,073 to 1,236 s each on 16 vCPUs (AMD EPYC, Intel Xeon)."]}